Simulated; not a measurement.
{"formula": "LaTiNbO6", "space_group": "C2", "property": "electric field gradients and quadrupole couplings", "method": {"name": "r²SCAN", "program": "dft", "known_error": "In our tests on 74 crystals, 83 quadrupole couplings of various elements lay typically 10% from the measured ones, and within 25% four times in five, though small ones can be far off."}, "notes": ["The gradients are for atoms at rest. Vzz is the tensor's principal value of largest size. A coupling is the size of eQVzz/h, for the isotope's tabulated quadrupole moment Q (Stone, IAEA, INDC(NDS)-0833, 2021). A site's number counts its element's sites in the structure's order.", "The remaining notes are on the crystal's structure and ground state.", "In a wide-gap oxide of Ti, V, Nb, Ta, Mo or W, the gap in r²SCAN is typically 0 to 15% below the measured edge of absorption, by our tests."], "values": {"sites": {"La1": {"Vzz_1e21_V_per_m2": -8.86, "asymmetry": 0.27, "isotope": "139La", "quadrupole_coupling_size_MHz": 44.1, "highest_NQR_line_MHz": 9.38}, "La2": {"Vzz_1e21_V_per_m2": -5.44, "asymmetry": 0.3, "isotope": "139La", "quadrupole_coupling_size_MHz": 27.1, "highest_NQR_line_MHz": 5.75}, "Ti": {"Vzz_1e21_V_per_m2": -2.75, "asymmetry": 0.65, "isotope": "49Ti", "quadrupole_coupling_size_MHz": 16.4, "highest_NQR_line_MHz": 3.36}, "Nb": {"Vzz_1e21_V_per_m2": 4.73, "asymmetry": 0.74, "Vzz_axis": "at 88° to its shortest bond (to O)", "isotope": "93Nb", "quadrupole_coupling_size_MHz": 36.6, "highest_NQR_line_MHz": 5.82}, "O1": {"Vzz_1e21_V_per_m2": 1.65, "asymmetry": 0.6, "isotope": "17O", "quadrupole_coupling_size_MHz": 1.02, "highest_NQR_line_MHz": 0.289}, "O2": {"Vzz_1e21_V_per_m2": -0.66, "asymmetry": 0.56, "isotope": "17O", "quadrupole_coupling_size_MHz": 0.406, "highest_NQR_line_MHz": 0.116}, "O3": {"Vzz_1e21_V_per_m2": 1.0, "asymmetry": 0.35, "isotope": "17O", "quadrupole_coupling_size_MHz": 0.616, "highest_NQR_line_MHz": 0.181}, "O4": {"Vzz_1e21_V_per_m2": 1.8, "asymmetry": 0.42, "isotope": "17O", "quadrupole_coupling_size_MHz": 1.12, "highest_NQR_line_MHz": 0.324}, "O5": {"Vzz_1e21_V_per_m2": -1.54, "asymmetry": 0.71, "isotope": "17O", "quadrupole_coupling_size_MHz": 0.952, "highest_NQR_line_MHz": 0.264}, "O6": {"Vzz_1e21_V_per_m2": 1.08, "asymmetry": 0.1, "isotope": "17O", "quadrupole_coupling_size_MHz": 0.667, "highest_NQR_line_MHz": 0.2}}}, "structure": {"cell": {"a": 11.191, "b": 8.858, "c": 5.273, "beta": 115.06}, "sites": [["La", "2a", 0, 0, 0], ["La", "2b", 0, 0.3796, 0.5], ["Ti", "4c", 0.236, 0.6059, 0.2023], ["Nb", "4c", 0.2304, 0.77, 0.6955], ["O", "4c", 0.1411, 0.6063, 0.7931], ["O", "4c", 0.1406, 0.1498, 0.4041], ["O", "4c", 0.141, 0.2279, 0.9029], ["O", "4c", 0.1406, 0.7678, 0.2865], ["O", "4c", 0.1404, 0.9343, 0.7724], ["O", "4c", 0.1462, 0.4467, 0.2785]], "relaxed_in": "r²SCAN", "starting_structure": "a calculated one from the Materials Project"}, "ground_state": {"method": "r²SCAN", "program": "dft", "energy_above_hull_meV_per_atom": 14, "magnetic_order": "none"}, "notes_on_the_results": {"notes": ["By Löwdin's projections, Nb's d orbitals hold 3.04 electrons, and dxy + dx²−y² − (dxz + dyz)/2 − dz² is +0.05, with z along the axis of Vzz. These counts move charge from anions to cations, so they compare only between sites with like neighbours, and to about 0.03 electron. A positive imbalance makes Vzz more positive, but uneven p orbitals, which aren't counted, often outweigh it.", "The remaining notes are on the crystal's structure and ground state.", "The crystal lies 14 meV per atom above another structure of this formula, one from the Materials Project in space group Pna2_1."]}, "run_times": {"this_property": ["r²SCAN single point with electric field gradients (18 atoms, 175 k-points): 12 s on 16 vCPUs (AMD EPYC).", "r²SCAN single point (18 atoms, 175 k-points): 19 s on 16 vCPUs (AMD EPYC).", "Together these used 8.3 vCPU-minutes."]}}